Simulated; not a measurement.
{"formula": "BaSr4", "space_group": "R-3m", "property": "Bader charges", "method": {"name": "r²SCAN, with Bader's analysis of the density", "program": "our DFT code", "known_error": "In our tests on over 100 crystals, our DFT code's and VASP's mean charges of an element differed by 0.01 e in the median, and by about 0.3 e at most, in perchlorates, where our DFT code's match a calculation with all the electrons."}, "notes": ["Sites are numbered by element in the order of the structure's list, and are given only where an element's atoms differ by 0.05 e or more.", "A Bader charge is not an oxidation state: in a salt it's usually smaller, and in an alloy it also counts how the atoms share the space.", "Our own script averages the atoms' charges, and gives any maximum of the density on a bond between two like atoms of a non-metal or metalloid to those atoms."], "caution": "Some of these results are doubtful; see the notes after them.", "structure": {"cell": {"a": 4.376, "c": 53.49}, "sites": [["Ba", "3a", 0, 0, 0], ["Sr", "6c", 0, 0, 0.1993], ["Sr", "6c", 0, 0, 0.402]], "relaxed_in": "r²SCAN", "starting_structure": "a calculated one from the Materials Project"}, "values": {"mean_charges_e": null}, "ground_state": {"method": "r²SCAN", "program": "our DFT code", "energy_above_hull_meV_per_atom": 0, "magnetic_order": "antiferromagnetic"}, "notes_on_the_results": {"notes": ["A run for this analysis departs from the ground state's: the energy differs by over 25 meV per atom and a moment differs by 0.17 μB. So one of the two isn't converged, or they are in different states. For that reason its figures, which follow, don't count as the crystal's values.", "Bader charges, in e, as each element's mean: Ba +0.18 and Sr −0.04.", "Where an element's atoms differ, their charges by site are: Sr1 +0.01 and Sr2 −0.10.", "The atoms' regions have mean volumes, in Å³, of: Ba 58.3 and Sr 59.4.", "The remaining notes are on the crystal's structure and ground state.", "DFT often gives a metal weak moments that the real one lacks, so this one's may not be real."]}, "run_times": {"this_property": ["Our DFT code, r²SCAN single point with Bader charges, 2 runs (10 atoms, 169 k-points, spin-polarised): 74 s to 1.8 min each on 16 vCPUs (AMD EPYC)."]}}